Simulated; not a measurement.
{"formula": "In4Sb3Se", "space_group": "I-42m", "property": "Mössbauer parameters", "of": {"nucleus": "121Sb"}, "method": {"name": "r²SCAN+rVV10", "program": "dft", "known_error": "In our tests its isomer shifts missed 16 measured ones by 0.5 mm/s on average, and its quadrupole couplings missed 83 measured ones of various elements, three of them Sb's, by 10% in the median."}, "notes": ["The parameters are for atoms at rest. Velocities are for the γ ray of 37.13 keV. The coupling is eQVzz, for the ground level's tabulated quadrupole moment Q of −543 mb (Stone, IAEA, INDC(NDS)-0833, 2021). A site's number counts its element's sites in the structure's order.", "The isomer shift is against InSb, from the density at the nucleus by a straight line that is fitted to the measured shifts of 16 sites. In our tests that line put InSb itself at +0.47 mm/s, and not at zero. How well it ranks similar crystals hasn't been tested.", "Spin–orbit coupling is left out, which can move the gradients at and beside In and Sb. In our tests it moved some heavy elements' by next to nothing, and Bi's in Bi₂Se₃ by over half."], "values": {"sites": {"Sb1": {"isomer_shift_mm_per_s": -0.31, "quadrupole_coupling_mm_per_s": 2.74, "Vzz_1e21_V_per_m2": -6.26, "asymmetry": 0, "Vzz_axis": "along c"}, "Sb2": {"isomer_shift_mm_per_s": -0.03, "quadrupole_coupling_mm_per_s": -1.41, "Vzz_1e21_V_per_m2": 3.22, "asymmetry": 0, "Vzz_axis": "along c"}}, "mean_isomer_shift_mm_per_s": -0.12}, "structure": {"cell": {"a": 6.535, "c": 12.913}, "sites": [["In", "8i", 0.2453, 0.2453, 0.3772], ["Sb", "2a", 0, 0, 0], ["Sb", "4d", 0, 0.5, 0.25], ["Se", "2b", 0, 0, 0.5]], "relaxed_in": "r²SCAN+rVV10", "starting_structure": "a calculated one from the Alexandria database"}, "ground_state": {"method": "r²SCAN+rVV10", "program": "dft", "energy_above_hull_meV_per_atom": 103, "magnetic_order": "none"}, "notes_on_the_results": {"notes": ["By Löwdin's projections, Sb1's valence shell holds 1.51 s and 3.49 p electrons, of which the p orbital along the axis of Vzz holds 1.20 electrons, and the two across it 1.14 each on average; Sb2's valence shell holds 1.49 s and 3.49 p electrons, of which the p orbital along the axis of Vzz holds 1.15 electrons, and the two across it 1.17 each on average. These counts move charge from anions to cations, so they compare only between sites with like neighbours, and to about 0.03 electron. In our tests an imbalance of under 0.2 electron followed the gradient poorly. In a few test crystals an s electron was worth about −19 mm/s of shift, and a p electron +1."]}, "run_times": {"this_property": ["r²SCAN+rVV10 single point with electric field gradients, 2 runs (8 atoms): 15 s (800 k-points) and 22 s (1,600 k-points) on 16 vCPUs (AMD EPYC).", "r²SCAN+rVV10 single point (8 atoms, 392 k-points): 44 s on 4 vCPUs (AMD EPYC).", "Together these used 13 vCPU-minutes."]}}